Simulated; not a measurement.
{"formula": "Bi10Mo3O24", "space_group": "C2", "property": "vacancy", "of": {"defect": "O vacancy", "site": ["O", "4c", 0.1757, 0.5725, 0.6438], "charge": 0}, "method": {"name": "r²SCAN supercell, relaxed in a fixed cell", "program": "dft", "known_error": "In 25 pure metals the vacancy's energy was 0.3 eV from the measured one on average and up to 1.1 eV off, and O's in twelve oxides 0.8 eV and up to 1.9; no alloy or metallic compound was checked, and of magnetic compounds only two oxides, whose O vacancies were 0.3 and 0.9 eV too high."}, "notes": ["It is in a supercell of 74 atoms that repeats every 10.4 Å.", "In the compound the chemical potential of O is at most its element's, and wherever it is lower, the vacancy costs less by as much.", "Only the neutral defect was calculated, though in a crystal with a gap a charged one may cost less.", "An element's sites are numbered in the order in which the structure lists them.", "The values leave out spin–orbit coupling.", "The remaining notes are on the crystal's structure and ground state.", "With spin–orbit coupling a gap in r²SCAN is usually too narrow, so it needn't be nearer the real one than the gap without."], "caution": "The crystal's structure or ground state is in some doubt; see the notes after the results.", "values": {"formation_energy_with_its_atom_put_in_its_element_eV": 3.37, "the_same_with_no_atom_moved_eV": 3.84, "element_as": "O₂ molecules", "change_of_net_moment_muB": 0.0}, "structure": {"cell": {"a": 23.734, "b": 5.658, "c": 8.729, "beta": 95.89}, "sites": [["Bi", "4c", 0.0367, 0.0003, 0.324], ["Bi", "4c", 0.0759, 0.5, 0.5907], ["Bi", "4c", 0.1483, 0.4789, 0.2475], ["Bi", "4c", 0.1929, 0.9182, 0.5458], ["Bi", "4c", 0.2397, 0.4764, 0.8126], ["Mo", "2a", 0, 0.5169, 0], ["Mo", "4c", 0.1265, 0.9575, 0.9251], ["O", "2b", 0, 0.2047, 0.5], ["O", "2b", 0, 0.7186, 0.5], ["O", "4c", 0.0102, 0.3472, 0.8353], ["O", "4c", 0.06, 0.6987, 0.0512], ["O", "4c", 0.0757, 0.892, 0.7666], ["O", "4c", 0.1029, 0.2669, 0.405], ["O", "4c", 0.1086, 0.1364, 0.0813], ["O", "4c", 0.1084, 0.7557, 0.4247], ["O", "4c", 0.171, 0.7153, 0.9892], ["O", "4c", 0.1757, 0.1386, 0.8372], ["O", "4c", 0.1757, 0.5725, 0.6438], ["O", "4c", 0.222, 0.7493, 0.3478], ["O", "4c", 0.2231, 0.2642, 0.313]], "relaxed_in": "r²SCAN", "starting_structure": "a calculated one from the Materials Project"}, "ground_state": {"method": "r²SCAN", "program": "dft", "energy_above_hull_meV_per_atom": 0, "magnetic_order": "none"}, "notes_on_the_results": {"notes": ["Of the sites that DFT relaxed, the cheapest is O11.", "Relaxing moves the nearest atoms: 3 Bi by between 0.32 Å inwards and 0.10 Å outwards.", "The crystal's gap in r²SCAN is 3.04 eV, and the vacancy leaves 2.0 electrons in it, about 1.2 eV above the valence band.", "A learned potential (PET-OMat) gave DFT its first guesses. It also pushed the atoms around this vacancy to look for other minima, and the lowest that it reached in that way led DFT to the same energy as another starting structure. From the undistorted crystal, DFT reached the same energy. Also relaxed: O12, 0.08 eV higher (its largest move is Bi's 0.36 Å, its shortest new contact is Bi–Bi at 3.22 Å and its highest filled level lies about 1.0 eV above the valence band); O13, 0.13 eV higher (its largest move is Bi's 0.38 Å, its shortest new contact is Bi–Bi at 3.42 Å and its highest filled level lies about 1.3 eV above the valence band); O1, 0.29 eV higher (its largest move is Bi's 0.22 Å, its shortest new contact is Bi–Bi at 3.24 Å and its highest filled level lies about 1.3 eV above the valence band); O6, 0.48 eV higher; O2, 0.53 eV higher; O8, 0.60 eV higher; O7 from its first guess, 1.13 eV higher; O5 from its first guess, 1.13 eV higher; O10 from its first guess, 1.13 eV higher; O9, 1.16 eV higher; O5 from the undistorted crystal, 1.20 eV higher; O10 from the undistorted crystal, 1.22 eV higher; and 4 more.", "The remaining notes are on the crystal's structure and ground state.", "The ground state's band edges weren't searched for again with spin–orbit coupling, so its gap with that may be too wide.", "Without spin–orbit coupling, a wide gap in r²SCAN of an oxide of Bi is typically within about 10% of the measured edge of absorption."]}, "run_times": {"this_property": ["The learned potential PET-OMat, relaxations of a supercell with a vacancy (73 atoms, 13 defect positions): 6.9 min on 16 vCPUs (AMD EPYC).", "r²SCAN relaxation in a fixed cell, 31 runs (8 k-points): from 39 s (73 atoms, 7 steps) to 3.7 min (73 atoms, spin-polarised, 11 steps) on 16 vCPUs (AMD EPYC), summing to 49 min.", "r²SCAN single point, 73 runs: from 20 s (73 atoms, 8 k-points) to 3.9 min (73 atoms, 8 k-points, spin-polarised) on 16 vCPUs (AMD EPYC), summing to 81 min.", "r²SCAN single point (37 atoms, 16 k-points): 52 s on 4 vCPUs (Intel Xeon).", "Together these used 36 vCPU-hours.", "Its runs, timed or not, include those on the perfect crystal, but not any shared ones behind its element's energy."]}}